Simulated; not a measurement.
{"formula": "CdZn3Te4", "space_group": "P-43m", "property": "phonon spectrum", "method": {"name": "harmonic phonons by finite displacements in r²SCAN+rVV10", "program": "The DFT code for the forces and phonopy 4.13 for the interpolation, with our own scripts for the force constants and sums", "known_error": "In our tests of r²SCAN on insulators without moments, the highest optical frequency at Γ, without any longitudinal shift, was typically 1.3% from the measured one (91 crystals) and the entropy at 298 K 1.2% (62), with nine in ten within about 6 and 4%, but one soft polar mode was 30% too low."}, "notes": ["The force constants are from frozen waves at 5 distinct wavevectors, on a superlattice that is at least 17 Å across.", "The LO–TO splitting is from Born charges and ε∞ found by perturbation theory with r²SCAN.", "The optical frequencies at Γ are without the shift of the longitudinal modes.", "The sums over the modes are given whether or not the crystal survives to each temperature, and leave out anharmonicity and thermal expansion.", "An instability between the calculated wavevectors could be missed, as could a weak one to a uniform strain.", "The Debye temperature is that of a Debye spectrum with the same mean frequency, and can lie far from the usual one, which rests on the sound waves.", "The dispersion's lines are in the reciprocal axes of the conventional cell, and run from Γ up to the wave that doubles the primitive cell. A point with * is interpolated, which is least sure for the lowest branches, and can make a real mode imaginary. At ζ = 0 the longitudinal modes have their shift for that direction.", "The values leave out spin–orbit coupling.", "The remaining notes are on the crystal's structure and ground state.", "The gap in r²SCAN+rVV10 is typically 20 to 30% too narrow, by our tests.", "With spin–orbit coupling a gap in r²SCAN+rVV10 is usually too narrow, so it needn't be nearer the real one than the gap without."], "values": {"has_imaginary_modes": false, "highest_frequency_cm-1": 198, "optical_frequencies_at_gamma_cm-1": [44, 44, 44, 54, 54, 54, 139, 139, 146, 156, 156, 156, 166, 166, 166, 175, 175, 175, 177, 177, 177], "highest_longitudinal_frequency_at_gamma_cm-1": 198, "frequencies_at_zone_boundary_cm-1": {"R": [35, 35, 35, 40, 40, 40, 40, 40, 128, 128, 128, 138, 160, 160, 160, 170, 170, 170, 170, 170, 170, 177, 177, 179], "X": [40, 40, 47, 47, 58, 65, 69, 69, 87, 89, 128, 131, 148, 148, 165, 165, 167, 167, 172, 173, 176, 176, 191, 193], "M": [42, 42, 45, 47, 61, 65, 65, 68, 104, 108, 108, 115, 156, 156, 163, 166, 166, 166, 170, 176, 177, 180, 180, 188]}, "dispersion_cm-1": {"(ζ, 0, 0)": {"ζ = 0": [0, 0, 0, 44, 44, 44, 54, 54, 54, 139, 139, 146, 156, 156, 160, 166, 166, 166, 175, 175, 177, 177, 177, 198], "ζ = 1/8*": [13, 13, 24, 46, 46, 46, 55, 55, 55, 134, 137, 143, 156, 156, 163, 166, 166, 167, 174, 174, 177, 177, 179, 198], "ζ = 1/4*": [25, 25, 46, 48, 48, 51, 59, 60, 60, 121, 133, 137, 153, 153, 165, 165, 168, 170, 171, 171, 176, 176, 184, 197], "ζ = 3/8*": [35, 35, 48, 48, 55, 64, 66, 66, 69, 106, 130, 133, 150, 150, 165, 165, 168, 168, 171, 172, 176, 176, 188, 195], "ζ = 1/2": [40, 40, 47, 47, 58, 65, 69, 69, 87, 89, 128, 131, 148, 148, 165, 165, 167, 167, 172, 173, 176, 176, 191, 193]}, "(ζ, ζ, 0)": {"ζ = 0": [0, 0, 0, 44, 44, 44, 54, 54, 54, 139, 139, 146, 156, 156, 160, 166, 166, 166, 175, 175, 177, 177, 177, 198], "ζ = 1/8*": [13, 21, 35, 46, 48, 48, 55, 56, 59, 131, 133, 140, 155, 157, 164, 166, 166, 167, 173, 174, 177, 178, 180, 197], "ζ = 1/4*": [25, 40, 48, 53, 54, 57, 62, 65, 69, 117, 120, 132, 153, 156, 165, 165, 168, 168, 172, 173, 175, 181, 182, 192], "ζ = 3/8*": [36, 47, 48, 53, 57, 61, 64, 69, 90, 109, 111, 124, 154, 156, 163, 165, 169, 169, 172, 174, 175, 181, 182, 187], "ζ = 1/2": [42, 42, 45, 47, 61, 65, 65, 68, 104, 108, 108, 115, 156, 156, 163, 166, 166, 166, 170, 176, 177, 180, 180, 188]}, "(ζ, ζ, ζ)": {"ζ = 0": [0, 0, 0, 44, 44, 44, 54, 54, 54, 139, 139, 146, 156, 156, 160, 166, 166, 166, 175, 175, 177, 177, 177, 198], "ζ = 1/8*": [18, 18, 45, 46, 46, 53, 54, 60, 60, 130, 130, 136, 156, 156, 165, 166, 166, 166, 174, 174, 175, 179, 179, 196], "ζ = 1/4": [31, 31, 46, 46, 51, 59, 67, 67, 86, 118, 118, 125, 157, 157, 167, 167, 167, 167, 172, 172, 174, 181, 181, 190], "ζ = 3/8*": [36, 36, 42, 42, 44, 48, 53, 53, 115, 122, 122, 129, 158, 158, 164, 169, 169, 169, 171, 171, 173, 179, 179, 182], "ζ = 1/2": [35, 35, 35, 40, 40, 40, 40, 40, 128, 128, 128, 138, 160, 160, 160, 170, 170, 170, 170, 170, 170, 177, 177, 179]}}, "density_of_states": {"bin_width_cm-1": 10, "percent_of_modes": [0, 0, 1, 5, 10, 10, 8, 1, 1, 1, 2, 4, 6, 2, 0, 8, 16, 16, 7, 2]}, "mean_frequency_cm-1": 121, "mean_frequency_by_element_cm-1": {"Cd": 103, "Zn": 135, "Te": 114}, "debye_temperature_of_the_mean_frequency_K": 232, "widest_gap_cm-1": 0, "zero_point_energy_meV_per_atom": 22.5, "vibrational_free_energy_meV_per_atom": {"50 K": 21, "100 K": 14, "200 K": -13, "298 K": -52, "600 K": -214, "1000 K": -490}, "vibrational_entropy_J_per_K_mol_atoms": {"50 K": 7.6, "100 K": 18.2, "200 K": 33.0, "298 K": 42.5, "600 K": 59.6, "1000 K": 72.3}, "isochoric_heat_capacity_J_per_K_mol_atoms": {"50 K": 11.1, "100 K": 19.0, "200 K": 23.2, "298 K": 24.1, "600 K": 24.7, "1000 K": 24.9}, "isochoric_specific_heat_at_298_K_J_per_g_K": 0.236, "mean_on_site_force_constant_N_per_m": {"Cd": 90, "Zn": 82, "Te": 120}, "rms_displacement_along_one_axis_at_298_K_Å": {"Cd": 0.136, "Zn": 0.13, "Te": 0.113}, "rms_displacement_along_one_axis_at_0_K_Å": {"Cd": 0.046, "Zn": 0.051, "Te": 0.04}}, "structure": {"cell": {"a": 6.192}, "sites": [["Cd", "1a", 0, 0, 0], ["Zn", "3c", 0, 0.5, 0.5], ["Te", "4e", 0.2598, 0.2598, 0.2598]], "relaxed_in": "r²SCAN+rVV10", "starting_structure": "an ordered model of a disordered alloy, made by putting other elements into a structure from the Materials Project or the Crystallography Open Database and relaxing it with the learned potential PET-OMat"}, "ground_state": {"method": "r²SCAN+rVV10", "program": "dft", "energy_above_hull_meV_per_atom": 11, "magnetic_order": "none"}, "notes_on_the_results": {"notes": ["The zone's boundary is listed only where a wave doubles the cell. The softest mode there has 49% of its kinetic energy on Te and 42% on Cd. Cd moves furthest.", "The spectrum has no gap wider than 6 cm⁻¹."]}, "run_times": {"this_property": ["r²SCAN+rVV10 single point (8 atoms, 128 k-points): 17 s on 4 vCPUs (AMD EPYC).", "r²SCAN+rVV10 single point, 20 runs: from 10 s (8 atoms, 128 k-points) to 42 s (32 atoms, 32 k-points) on 16 vCPUs (AMD EPYC), summing to 7.8 min.", "r²SCAN DFPT permittivity and Born charges with their ground state (8 atoms, 54 k-points, 6×6×6 k-mesh for the density and further k-points of its own for the field's response): 38 s on 4 vCPUs (AMD EPYC).", "phonopy, phonon spectrum and thermal properties from given force constants (8 atoms): 1 s on 4 vCPUs (AMD EPYC).", "phonopy, phonon density of states from given force constants (8 atoms): 2 s on 4 vCPUs (Intel Xeon).", "phonopy, phonon dispersion from given force constants (8 atoms): 2 s on 4 vCPUs (Intel Xeon).", "Together these used 2.1 vCPU-hours."]}}